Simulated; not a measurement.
{"formula": "LaOF", "space_group": "R-3m", "property": "point defect", "of": {"defect": "C on O's site"}, "method": {"name": "r²SCAN supercell at one k-point, searched from several starting structures in PBEsol, corrected for its size, and set against HSE06's band edges", "program": "VASP 6.6.1, with our DFT code for the band edges and the permittivity, and pydefect 0.10.1 for the correction", "known_error": "Twenty-four acceptors' levels were 0.26 eV from measured ones on average, and mostly too deep; formation energies were 0.5 eV off for Schottky and Frenkel pairs, nearly all in halides, and a like calculation of neutral oxygen vacancies was 0.8 eV off."}, "notes": ["Charges from +4 to −2 were calculated, in a supercell of 66 atoms whose images lie 10.7 Å apart. There, at one mean-value k-point, away from Γ, VASP relaxed 26 defect structures with PBEsol, and then, with r²SCAN, the best at each charge that the defect held. A relaxation stops, often at its first step in the second functional, once it is predicted to gain under 4 meV more in the first or 8 meV in the second, and that gain is counted. One that runs out of steps may have up to 50 meV left. The size correction (after Kumagai and Oba) uses a static permittivity of 12.7 to 14.7 by axis.", "The remaining notes are on the crystal's structure and ground state.", "The gap in r²SCAN is typically 20 to 30% too narrow, by our tests."], "caution": "Some of these results are doubtful; see the notes after them.", "values": {"stable_charges": null, "transition_levels": null, "formation_energy_with_fermi_level_at_valence_band_top_eV": null, "formation_energy_with_fermi_level_in_mid_gap_eV": null}, "structure": {"cell": {"a": 4.049, "c": 20.224}, "sites": [["La", "6c", 0, 0, 0.2419], ["O", "6c", 0, 0, 0.1228], ["F", "6c", 0, 0, 0.3706]], "relaxed_in": "r²SCAN", "starting_structure": "a calculated one from the Materials Project"}, "ground_state": {"method": "r²SCAN", "program": "our DFT code", "energy_above_hull_meV_per_atom": 0, "magnetic_order": "none"}, "notes_on_the_results": {"notes": ["The band edges are HSE06's, by our DFT code, 5.9 eV apart. Aligned by the mean electrostatic potential, HSE06's valence-band top lies 0.66 eV below r²SCAN's, and its conduction-band bottom 0.50 eV above r²SCAN's, whose gap is 4.69 eV with the supercell's settings. Unless it is said below, a deep level stays put while those edges move, so its depth changes by that edge's shift.", "The defect's levels aren't settled, since at a charge of 0 a run didn't finish or didn't settle.", "The study goes on without counting those runs of the defect, so none of the numbers below is settled. As the Fermi level rises through the gap, the defect's charge goes from +4 to +2, then +1, then 0, then −1, then −2. (+4/+2) lies 2.47 eV above the valence-band top and 3.39 eV below the conduction-band bottom. It takes more than one electron at once (negative U), and there the charge +3 lies 0.23 eV higher. (+2/+1) lies 2.86 eV above the valence-band top and 2.99 eV below the conduction-band bottom. (+1/0) lies 3.00 eV above the valence-band top and 2.86 eV below the conduction-band bottom. (0/−1) lies 3.08 eV above the valence-band top and 2.77 eV below the conduction-band bottom. (−1/−2) lies 3.77 eV above the valence-band top and 2.09 eV below the conduction-band bottom.", "At a charge of −2, it has 4 La at 2.36 Å, 3 F at 3.05 Å and 3 O at 3.05 Å, where O had 4 La at 2.42 Å, 3 F at 2.91 Å and 3 O at 2.93 Å. At a charge of −1, with one unpaired electron and 62% of the atoms' spin on one C, it has 4 La at 2.30 to 2.47 Å, 3 O at 3.00 Å and 3 F at 3.01 Å, where O had 4 La at 2.42 Å, 3 F at 2.91 Å and 3 O at 2.93 Å. At a charge of 0, with two unpaired electrons and 67% of the atoms' spin on one C, it has 4 La at 2.48 to 2.58 Å, 3 O at 2.92 to 3.02 Å and 3 F at 2.93 to 2.96 Å, where O had 4 La at 2.42 Å, 3 F at 2.91 Å and 3 O at 2.93 Å. At a charge of +1, with one unpaired electron and 74% of the atoms' spin on one C and one O, it has 3 O at 1.41 to 3.07 Å, 3 La at 2.49 to 2.53 Å and 2 F at 3.02 to 3.05 Å, where O had 4 La at 2.42 Å, 3 F at 2.91 Å and 3 O at 2.93 Å (of which 1 La is now 2.64 Å away and 1 F is now 3.18 Å away), and lies 0.4 Å off the site, and one O atom has moved 1.4 Å towards the defect's site. At a charge of +2, with two unpaired electrons and 55% of the atoms' spin on one C, it has 3 O at 1.34 to 3.01 Å, 2 La at 2.55 to 2.58 Å and 2 F at 2.98 Å, where O had 4 La at 2.42 Å, 3 F at 2.91 Å and 3 O at 2.93 Å (of which 2 La are now 2.77 Å away and 1 F is now 3.24 Å away), and lies 0.5 Å off the site, and one O atom has moved 1.1 Å towards the defect's site.", "Formation energy, not settled: 3.48 eV with the Fermi level in mid-gap (−7.24 eV at the valence-band top and −1.30 eV at the conduction-band bottom), under the conditions of growth that favour the defect most, with chemical potentials, counted from the elements at 0 K, of −0.05 eV for C and −5.86 eV for O, in equilibrium with solid LaCF from OQMD. Where the energy is below zero, the defect would form until it had moved the Fermi level.", "At a charge of +2 the defect can capture an electron from the conduction-band bottom, which frees 2.99 eV. Its luminescence isn't settled, since its levels aren't, so these numbers are only for information. The atoms then move, by 13.6 amu^½ Å in mass-weighted distance, and give 1.11 eV to phonons, so the emission peaks at 1.87 eV. Of that relaxation, 0.44 eV is the correction for the cell's size, mostly for the ions' polarisation beyond it. The motion and its forces are only those within the cell. By the forces that set off that motion, the phonons' mean energy is 67 meV, and so the Huang–Rhys factor is 17. That makes the band 0.64 eV wide at half its height in the cold, and 0.69 eV at 300 K. The two states' parabolas cross 0.79 eV up, which is the classical barrier to capture without light. Any error in HSE06's gap passes into these energies.", "At a charge of 0 at least one starting structure didn't settle, or rearranged the whole cell, and is left out. Much of the conduction-band bottom lies on La, whose 4f levels r²SCAN misplaces, so the defect's levels are less sure than usual.", "No charge more positive than +4 was calculated, though it may reach one, so a level may be missing, and the formation energy too high. Each charge's spin was chosen at a k-point that splits degenerate levels, and in PBEsol unless another came close there, so a higher one may be the true one. Only the nearest neighbours are listed, so longer bonds may be left out."]}, "run_times": {"this_property": ["Our DFT code, r²SCAN single point (6 atoms, 108 k-points): 5 s on 4 vCPUs (AMD EPYC).", "Our DFT code, HSE06 single point with band energies (6 atoms, 64 k-points, bands at 1 k-point): 16 s on 16 vCPUs (AMD EPYC).", "Our DFT code, r²SCAN single point with band energies (6 atoms, 196 k-points, bands at 4 k-points): 5 s on 4 vCPUs (AMD EPYC).", "Our DFT code, r²SCAN DFPT Γ-point phonons, permittivity and Born charges with their ground state (6 atoms, 108 k-points, further k-points of its own for the field's response): 23 s on 4 vCPUs (AMD EPYC).", "pydefect, finite-size charge corrections, 30 runs: 2 to 3 s each on 4 vCPUs (AMD EPYC), summing to 73 s.", "Its runs, timed or not, include those on the perfect crystal, and any on an element, but not those behind its hull of competing phases."]}}